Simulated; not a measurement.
{"formula": "Sr2YSbO6", "space_group": "P2_1/c", "property": "point defect", "of": {"defect": "Y on Sr's site"}, "method": {"name": "HSE06 supercell at one k-point, with the atoms held where r²SCAN left them after a search in PBEsol, and corrected for its size", "program": "VASP 6.6.1, with our DFT code for the band gap and the permittivities, and pydefect 0.10.1 for the correction"}, "notes": ["Charges from +1 to −1 were calculated, in a supercell of 80 atoms whose images lie 11.6 Å apart. There, at one mean-value k-point, away from Γ, VASP relaxed eleven defect structures with PBEsol, and then, with r²SCAN, the best at each charge that the defect held. A relaxation stops, often at its first step in the second functional, once it is predicted to gain under 4 meV more in the first or 8 meV in the second, and that gain is counted. One that runs out of steps may have up to 50 meV left. The size correction (after Kumagai and Oba) uses a static permittivity of 15.4 to 17.5 by axis.", "VASP then ran HSE06 on three of the defect's structures and on the perfect cell, with the atoms held. Those are the states that were stable in r²SCAN or might become so, and the hybrid hasn't tested any other charge. The valence-band top is the perfect cell's highest level, moved by r²SCAN's step from its k-point to the true top, and the gap of 5.8 eV is HSE06's by our DFT code. These values leave out spin–orbit coupling, which hardly changes the ground state's gap.", "This Y has its usual valence at a charge of +1, so at −1 the last electrons may be trapped on the host's atoms beside it. Only the nearest neighbours are listed, so longer bonds may be left out.", "The remaining notes are on the crystal's structure and ground state.", "The gap in r²SCAN is typically 20 to 30% too narrow, by our tests."], "caution": "Some of these results are doubtful; see the notes after them.", "values": {"host_band_gap_eV": 5.77, "stable_charges": [1, -1], "transition_levels": [{"charges": "+1/-1", "above_valence_band_eV": 4.67, "below_conduction_band_eV": 1.1}]}, "structure": {"cell": {"a": 5.814, "b": 5.865, "c": 10.07, "beta": 125.03}, "sites": [["Sr", "4e", 0.2583, 0.0328, 0.7505], ["Y", "2a", 0, 0, 0], ["Sb", "2d", 0.5, 0, 0.5], ["O", "4e", 0.1893, 0.0201, 0.2651], ["O", "4e", 0.2683, 0.7008, 0.039], ["O", "4e", 0.3438, 0.228, 0.0414]], "relaxed_in": "r²SCAN", "starting_structure": "a calculated one from the Materials Project"}, "ground_state": {"method": "r²SCAN", "program": "our DFT code", "energy_above_hull_meV_per_atom": 0, "magnetic_order": "none"}, "notes_on_the_results": {"notes": ["As the Fermi level rises through the gap, the defect's charge goes from +1 to −1. (+1/−1) lies 4.67 eV above the valence-band top and 1.10 eV below the conduction-band bottom. It takes more than one electron at once (negative U), and there the charge 0 lies 0.47 eV higher.", "Counting from the valence-band top, the study from r²SCAN's energies, in the same gap, has (+1/0) at 4.53 eV; (0/−1) unsettled at 4.90 eV. That study's energy at a charge of 0 isn't plain r²SCAN's, whose self-interaction tends to spread a carrier. The trapped electron's energy is taken from its orbital, as calculated in the same structure without that carrier. Not all of that study's levels are settled.", "At a charge of +1, it has 8 O at 2.35 to 2.86 Å, where Sr had 8 O at 2.53 to 2.93 Å. At a charge of −1, it has 8 O at 2.07 to 3.07 Å, where Sr had 8 O at 2.53 to 2.93 Å, and one O atom has moved 0.9 Å towards the defect's site.", "With self-interaction taken out, the study in r²SCAN traps an electron 1.24 eV from the conduction-band bottom, at a charge of 0. Methods can differ by half an eV or more on such a carrier, even on one structure.", "HSE06 often makes so wide a gap too narrow, by a few tenths of an eV or, in the widest, by over 2 eV, so levels may lie further from one edge or both than is given, and one just inside the true gap may be missed.", "The remaining notes are on the crystal's structure and ground state.", "Learned potentials relaxed some other structures of this formula and put them higher, and DFT didn't calculate them, so one may still be lower."], "on_the_method": {"known_error": "This sort of defect wasn't checked systematically, but donors' levels deeper than 0.1 eV were 0.3 eV from measured ones on average, and anion vacancies' 0.5 eV."}}, "run_times": {"this_property": ["Our DFT code, r²SCAN single point (20 atoms, 36 k-points): 12 s on 4 vCPUs (AMD EPYC).", "Our DFT code, HSE06 single point with band energies (20 atoms, 24 k-points, bands at 4 k-points): 97 s on 16 vCPUs (AMD EPYC).", "Our DFT code, r²SCAN single point with band energies (20 atoms, 64 k-points, bands at 4 k-points): 16 s on 4 vCPUs (AMD EPYC).", "Our DFT code, r²SCAN DFPT Γ-point phonons, permittivity and Born charges with their ground state (20 atoms, 36 k-points, further k-points of its own for the field's response): 40 s on 16 vCPUs (AMD EPYC).", "pydefect, finite-size charge corrections, 20 runs: 2 to 3 s each on 4 vCPUs, summing to 52 s.", "Its runs, timed or not, include those on the perfect crystal, and the semilocal search for the defect's structures."]}}